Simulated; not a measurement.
{"formula": "Mo2Fe5AlB2", "space_group": "P4/mbm", "property": "orbital make-up of the electronic states", "method": {"name": "r²SCAN, with Löwdin's projections of the states", "program": "our DFT code", "known_error": "In our tests on 61 crystals, our DFT code and VASP agreed within 0.05 eV on a centre and 1 point on a share nine times in ten, but another choice of orbitals often changes a share by 10 to 60% of itself, and typically moves a centre by 0.1 eV, or by 0.3 for an early metal's d and 0.7 for a metal's p."}, "notes": ["Our DFT code projects the states on free atoms' orbitals, made orthogonal by Löwdin's method, and our own script averages over energy, so counts and shares are approximate.", "A shell's centre is the mean energy of the middle 80% of its filled states, over all its element's atoms, and its marks are the means around their 10% and 90% points. Its count includes its share of the bonds, so a formally empty shell has one too.", "Energies are from the Fermi level, and states are counted down to −12 eV, or −17 for Mo 4d, Al 3p and B 2p. A shell may have gaps between its marks, so its centre is a mean and needn't be a level. Weight in a distant band can pull a mark far out, and the centre too.", "Densities of states are of both spins, and are converged to about 5%, except beside narrow peaks and in dips. Those at the Fermi level are averaged over about 0.1 eV, so beside a steep edge they take in its tail.", "The rest of the states lies in shells that aren't named, such as most elements' outer s, or in no orbital, as between the atoms. Most metals' empty p shells aren't projected on, so their neighbours' counts and shares take in part of that weight.", "The remaining notes are on the crystal's structure and ground state.", "r²SCAN puts the magnetic metals Cr, Fe and Co too low in energy beside many of their compounds, so one that has been made can seem unstable, most of all where that element is among its competing phases.", "r²SCAN can give a metal moments that are too large, or that the real one lacks, and can choose the wrong order."], "caution": "The crystal's structure or ground state is in some doubt; see the notes after the results.", "values": {"filled_shells": {"Mo 4d": {"electrons_per_atom": 5.2, "centre_eV": -3.05, "lower_mark_eV": -5.8, "upper_mark_eV": -0.9}, "Fe 3d": {"electrons_per_atom": 6.9, "centre_eV": -2.3, "lower_mark_eV": -4.7, "upper_mark_eV": -0.7}, "Al 3p": {"electrons_per_atom": 2.4, "centre_eV": -3.91, "lower_mark_eV": -7.2, "upper_mark_eV": -1.7}, "B 2p": {"electrons_per_atom": 2.7, "centre_eV": -4.53, "lower_mark_eV": -6.9, "upper_mark_eV": -2.0}}, "states_at_the_fermi_level_per_eV_per_atom": 0.41, "mean_states_per_eV_per_atom_in_ranges_from_the_fermi_level": {"−1.5 to 0 eV": 0.98, "−0.3 to 0 eV": 0.34, "0 to 0.3 eV": 0.63, "0 to 1.5 eV": 0.72}, "shares_at_the_fermi_level_percent": {"Fe 3d": 59, "Mo 4d": 30, "B 2p": 2, "Al 3p": 1, "the rest": 8}, "states_at_the_fermi_level_per_eV_per_atom_of_its_element": {"Mo 4d": 0.62, "Fe 3d": 0.48, "Al 3p": 0.047, "B 2p": 0.045}}, "structure": {"cell": {"a": 8.676, "c": 2.811}, "sites": [["Mo", "4g", 0.1782, 0.6782, 0], ["Fe", "2c", 0, 0.5, 0.5], ["Fe", "8j", 0.0661, 0.2189, 0.5], ["Al", "2a", 0, 0, 0], ["B", "4g", 0.3777, 0.8777, 0]], "relaxed_in": "r²SCAN", "starting_structure": "a calculated one from the Alexandria database"}, "ground_state": {"method": "r²SCAN", "program": "our DFT code", "energy_above_hull_meV_per_atom": 190, "magnetic_order": "antiferromagnetic"}, "notes_on_the_results": {"notes": ["Within 1.5 eV of the Fermi level the density of states, per eV and atom and averaged over about 0.1 eV, is highest (1.53) at −0.85 eV. Within 1.5 eV of the Fermi level it is lowest (0.29) at −0.15 eV.", "The remaining notes are on the crystal's structure and ground state.", "Against the structure on which the magnetic orders were first compared, the lowest one's relaxation strains the crystal by up to 1.4%."]}, "run_times": {"this_property": ["Our DFT code, r²SCAN single point with density of states (40 atoms, 112 k-points, 768-point k-mesh for the density of states, spin-polarised): 9.2 min on 16 vCPUs (AMD EPYC)."]}}